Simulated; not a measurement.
{"formula": "CrV3Sb2(PO4)6", "space_group": "P1", "property": "refractive index and optical absorption", "method": {"name": "r²SCAN+U by independent particles, moved to HSE06's gap, without excitons, local fields, phonons or spin–orbit coupling", "program": "dft", "known_error": "We have no test on magnets, and in our tests on 54 other crystals with direct gaps over 1.2 eV, it missed the refractive index measured below the gap by 3% on average."}, "notes": ["The onsets share the error of HSE06's gap. In our tests on 44 magnetic insulators of 3d metals, HSE06 missed the measured gap, mostly an edge of absorption, by 0.7 eV on average, and was usually too wide.", "Coordinates of k are in the reciprocal axes of the conventional cell.", "The remaining notes are on the crystal's structure and ground state.", "In our tests on oxides, the gap in r²SCAN with a U missed measured ones by 0.5 eV on average, and was about as often too wide as too narrow.", "r²SCAN+U can choose the wrong magnetic order, or give one to a crystal that really has none.", "With a U, an order of the d orbitals can distort a crystal far more than it really does."], "caution": "Some of these results are doubtful; see the notes after them.", "values": {"refractive_index_at_long_wavelengths": 1.8, "electronic_permittivity": 3.22, "refractive_index_at_589_nm": 1.83, "refractive_index_at_589_nm_by_polarisation": {"at 45° from b": 1.79, "at 14° from a": 1.81, "nearly perpendicular to the ab plane": 1.89}, "birefringence_at_long_wavelengths": 0.09, "birefringence_at_589_nm": 0.097, "abbe_number": 30, "onset_of_direct_absorption_at_1_per_μm_eV": 3.2, "onset_above_band_gap_eV": 0.17, "onset_of_direct_absorption_at_10_per_μm_eV": 5.34, "direct_absorption_at_589_nm_per_μm": 0, "efficiency_of_an_ideal_solar_cell_0.5_μm_thick_by_direct_absorption_percent": 1.4}, "structure": {"cell": {"a": 8.549, "b": 8.563, "c": 8.835, "alpha": 61.43, "beta": 89.93, "gamma": 60.08}, "sites": [["Cr", "1a", 0, 0, 0], ["V", "1a", 0.2933, 0.4115, 0.8842], ["V", "1a", 0.5025, 0.9981, 0.4993], ["V", "1a", 0.7955, 0.4113, 0.3851], ["Sb", "1a", 0.1326, 0.7327, 0.4047], ["Sb", "1a", 0.6333, 0.7327, 0.9071], ["P", "1a", 0.1127, 0.4894, 0.2011], ["P", "1a", 0.188, 0.913, 0.7019], ["P", "1a", 0.3987, 0.9113, 0.1996], ["P", "1a", 0.6154, 0.1976, 0.7032], ["P", "1a", 0.6896, 0.199, 0.2015], ["P", "1a", 0.9002, 0.4839, 0.7054], ["O", "1a", 0.0388, 0.1194, 0.5292], ["O", "1a", 0.0689, 0.5017, 0.7101], ["O", "1a", 0.0948, 0.6874, 0.1962], ["O", "1a", 0.1404, 0.511, 0.0248], ["O", "1a", 0.1673, 0.9047, 0.8761], ["O", "1a", 0.2127, 0.7222, 0.7055], ["O", "1a", 0.2159, 0.9023, 0.1987], ["O", "1a", 0.2767, 0.2942, 0.3706], ["O", "1a", 0.3515, 0.1132, 0.0276], ["O", "1a", 0.3866, 0.8883, 0.6998], ["O", "1a", 0.4301, 0.3596, 0.7103], ["O", "1a", 0.4384, 0.8987, 0.3744], ["O", "1a", 0.5334, 0.3225, 0.0298], ["O", "1a", 0.5568, 0.714, 0.2065], ["O", "1a", 0.5853, 0.0294, 0.6996], ["O", "1a", 0.6477, 0.3157, 0.5282], ["O", "1a", 0.6676, 0.0591, 0.377], ["O", "1a", 0.7262, 0.3523, 0.2088], ["O", "1a", 0.73, 0.6827, 0.7055], ["O", "1a", 0.7813, 0.053, 0.875], ["O", "1a", 0.841, 0.5121, 0.5284], ["O", "1a", 0.881, 0.0222, 0.1969], ["O", "1a", 0.9223, 0.518, 0.209], ["O", "1a", 0.9282, 0.2896, 0.8758]], "relaxed_in": "r²SCAN+U (U = 1 eV on Cr and 1 eV on V)", "starting_structure": "a calculated one from the Materials Project"}, "ground_state": {"method": "r²SCAN+U", "program": "dft", "energy_above_hull_meV_per_atom": 54, "magnetic_order": "ferrimagnetic", "kind_of_order_is_decided_in_this_method": false}, "notes_on_the_results": {"notes": ["Every transition is moved up by 1.60 eV, which makes the least direct gap 3.06 eV, as in HSE06. The band gap in HSE06 is 3.03 eV, and without phonons nothing is absorbed between the two.", "The transition across r²SCAN+U's least direct gap, at the zone-boundary point k = (0.5, 0, 0), is forbidden or nearly so: its Kane energy 2|p|²/m is under 0.01 eV. The first transition at that point whose mean Kane energy is 1 eV or more lies 2.95 eV higher.", "Some polarisation reaches 1 per μm at 3.11 eV, but from 3.57 to 3.76 eV none does, and only at 3.89 eV do they all. The first polarisation lies at 30° from b and the last at 16° from b, 15° apart. In between, the strongest absorption falls back to 0.04 per μm, at 3.30 eV.", "Up to 10 eV, the mean ε₂, smoothed by 0.1 eV, has 5 peaks, of which the lowest in energy and the most prominent are 0.36 at 4.2 eV, 2.9 at 7.6 eV, 2.8 at 9.0 eV and 2.6 at 9.7 eV.", "Sunlight (AM1.5G) offers 1.7 mA/cm² above the band gap of 3.03 eV, of which a film 500 nm thick on a mirror, with no reflection at its front, absorbs 0.6. With only the radiative loss of a perfect absorber with that gap, a film's efficiency would be 1.4%. That is as uncertain as the absorption near the edge.", "The shift exceeds the gap that it corrects, so the strength of the absorption near the edge is uncertain. Where that absorption is strong, the index is uncertain too, even at long wavelengths. In a magnet one shift for all transitions is crude, and those within an ion's own shell, which colour many such crystals, are missing. If p, d or f levels of Sb form a band edge, spin–orbit coupling mixes them, which can brighten a weak or forbidden transition, though not one that parity forbids, and can shrink the spread between polarisations.", "A weaker band lies below the main absorption, and the onset at 1 per μm may be either's.", "The remaining notes are on the crystal's structure and ground state.", "The crystal's relaxation began in space group R3 with 36 atoms in the primitive cell, and didn't keep that symmetry.", "The magnetic order is undecided, since the lowest states are too close to rank with confidence."]}, "run_times": {"this_property": ["HSE06 single point with band energies (36 atoms, 3×3×3 k-mesh, bands at 7 k-points, spin-polarised): 2.9 min on 32 vCPUs (AMD EPYC).", "r²SCAN+U single point with independent-particle optics (36 atoms, 144 k-points, 36-point k-mesh for the optics, 252 bands, k·p interpolation between the k-points, spin-polarised): 6.6 min on 16 vCPUs (AMD EPYC).", "r²SCAN+U single point with independent-particle optics (36 atoms, 144 k-points, 1 k-point for the optics, 66 empty bands, spin-polarised): 10 min on 16 vCPUs (AMD EPYC).", "Together these used 6.0 vCPU-hours."]}}